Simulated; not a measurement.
{"formula": "Ba4OF6", "space_group": "P4_2/nmc", "property": "spin–orbit splittings at the band edges", "method": {"name": "r²SCAN with spin–orbit coupling", "program": "dft", "known_error": "In our tests on 11 semiconductors with no atom heavier than tellurium, r²SCAN's split-off energies were typically 5% under the measured ones (in Carrier and Wei, arXiv:cond-mat/0403409), while its gaps are usually too narrow, and its spin splittings have had only one test against measurement (Sakano et al., arXiv:1205.3005)."}, "notes": ["The bands, and so the gap, were made self-consistent with spin–orbit coupling, with no atom moved.", "The crystal has an inversion, which with time reversal keeps every level twofold, so no band's spins are split.", "The remaining notes are on the crystal's structure and ground state.", "The gap of a halide in r²SCAN is typically 25 to 35% too narrow, by our tests."], "caution": "The crystal's structure or ground state is in some doubt; see the notes after the results.", "values": {"r²SCAN_gap_without_the_coupling_eV": 3.99, "r²SCAN_gap_with_the_coupling_eV": 3.97, "valence_top_at": "Γ", "conduction_bottom_at": "Γ", "valence_spin_splitting_meV": 0, "valence_spin_splitting_coefficient_α_eV_Å": 0, "conduction_spin_splitting_meV": 0, "conduction_spin_splitting_coefficient_α_eV_Å": 0}, "structure": {"origin_choice": 2, "cell": {"a": 8.701, "c": 6.255}, "sites": [["Ba", "8g", 0.25, 0.0037, 0.0441], ["O", "2a", 0.75, 0.25, 0.75], ["F", "4d", 0.25, 0.25, 0.2851], ["F", "8f", 0.5276, 0.4724, 0.25]], "relaxed_in": "r²SCAN", "starting_structure": "a calculated one from the Materials Project"}, "ground_state": {"method": "r²SCAN", "program": "dft", "energy_above_hull_meV_per_atom": 25, "magnetic_order": "none"}, "notes_on_the_results": {"notes": ["Without the coupling, neither edge is a threefold level that lies clear of the other bands, so no split-off energy is given.", "The remaining notes are on the crystal's structure and ground state.", "Learned potentials relaxed some other structures of this formula and put them higher, and DFT didn't calculate them, so one may still be lower."]}, "run_times": {"this_property": ["r²SCAN+SOC single point with band energies (22 atoms, 24 k-points, with a search for the band edges over many further k-points): 27 s on 16 vCPUs (AMD EPYC)."]}}